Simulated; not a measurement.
{"formula": "Hg2ZrS2", "space_group": "P-3m1", "property": "spin–orbit splittings at the band edges", "method": {"name": "r²SCAN with spin–orbit coupling", "program": "dft", "known_error": "In our tests on 11 semiconductors with no atom heavier than tellurium, r²SCAN's split-off energies were typically 5% under the measured ones (in Carrier and Wei, arXiv:cond-mat/0403409), while its gaps are usually too narrow, and its spin splittings have had only one test against measurement (Sakano et al., arXiv:1205.3005)."}, "notes": ["The bands, and so the gap, were made self-consistent with spin–orbit coupling, with no atom moved.", "The crystal has an inversion, which with time reversal keeps every level twofold, so no band's spins are split.", "Coordinates of k are in the reciprocal axes of the conventional cell."], "caution": "The crystal's structure or ground state is in some doubt; see the notes after the results.", "structure": {"cell": {"a": 3.618, "c": 11.072}, "sites": [["Hg", "2d", "1/3", "2/3", 0.387], ["Zr", "1a", 0, 0, 0], ["S", "2d", "1/3", "2/3", 0.8663]], "relaxed_in": "r²SCAN+rVV10", "starting_structure": "a calculated one from the Alexandria database"}, "values": {"r²SCAN_gap_without_the_coupling_eV": 0.27, "r²SCAN_gap_with_the_coupling_eV": 0.25, "valence_top_at": "near k = (0, 0.41, 0.46)", "conduction_bottom_at": "M", "valence_spin_splitting_meV": 0, "valence_spin_splitting_coefficient_α_eV_Å": 0, "conduction_spin_splitting_meV": 0, "conduction_spin_splitting_coefficient_α_eV_Å": 0}, "ground_state": {"method": "r²SCAN+rVV10", "program": "dft", "energy_above_hull_meV_per_atom": 40, "magnetic_order": "none"}, "notes_on_the_results": {"notes": ["Without the coupling, neither edge is a threefold level that lies clear of the other bands, so no split-off energy is given.", "The remaining notes are on the crystal's structure and ground state.", "The crystal's relaxation began in space group C2/m with 5 atoms in the primitive cell, and ended within 0.03 Å of the higher symmetry of space group P-3m1.", "In r²SCAN+rVV10, a gap as narrow as this crystal's is often half the real one, or less."]}, "run_times": {"this_property": ["r²SCAN single point, 2 runs (5 atoms): 8 s (300 k-points) and 10 s (64 k-points) on 4 vCPUs (Intel Xeon).", "r²SCAN single point with band energies, 3 runs (5 atoms, 200 k-points): from 15 s (bands at 98 k-points) to 24 s (bands at 112 k-points) on 4 vCPUs (Intel Xeon), summing to 63 s.", "r²SCAN+SOC single point with band energies (5 atoms, 120 k-points, with a search for the band edges over many further k-points): 13 s on 16 vCPUs (Intel Xeon).", "Together these used 8.9 vCPU-minutes."]}}